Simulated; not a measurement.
{"formula": "Ba2Ga3Al5", "space_group": "Ibam", "property": "orbital make-up of the electronic states", "method": {"name": "r²SCAN, with Löwdin's projections of the states", "program": "our DFT code", "known_error": "In our tests on 61 crystals, our DFT code and VASP agreed within 0.05 eV on a centre and 1 point on a share nine times in ten, but another choice of orbitals often changes a share by 10 to 60% of itself, and typically moves a centre by 0.1 eV, or by 0.3 for an early metal's d and 0.7 for a metal's p."}, "notes": ["Our DFT code projects the states on free atoms' orbitals, made orthogonal by Löwdin's method, and our own script averages over energy, so counts and shares are approximate.", "A shell's centre is the mean energy of the middle 80% of its filled states, over all its element's atoms, and its marks are the means around their 10% and 90% points. Its count includes its share of the bonds, so a formally empty shell has one too.", "Energies are from the Fermi level, and states are counted down to −17 eV. A shell may have gaps between its marks, so its centre is a mean and needn't be a level. Weight in a distant band can pull a mark far out, and the centre too.", "Densities of states are of both spins, and are converged to about 5%, except beside narrow peaks and in dips. Those at the Fermi level are averaged over about 0.1 eV, so beside a steep edge they take in its tail.", "The rest of the states lies in shells that aren't named, such as most elements' outer s, or in no orbital, as between the atoms. Most metals' empty p shells aren't projected on, so their neighbours' counts and shares take in part of that weight.", "The empty d shell of Ba is projected on for the shares, and not for the counts.", "The d shell of Ba is wide enough to take in part of the neighbours' states, so its weight at the Fermi level can be too high.", "These states are calculated without spin–orbit coupling, which would split Ba 5p."], "values": {"filled_shells": {"Ba 5p": {"electrons_per_atom": 5.9, "centre_eV": -13.69, "lower_mark_eV": -13.9, "upper_mark_eV": -12.3}, "Ga 4s": {"electrons_per_atom": 1.1, "centre_eV": -6.64, "lower_mark_eV": -9.0, "upper_mark_eV": -2.7}, "Ga 4p": {"electrons_per_atom": 2.5, "centre_eV": -2.95, "lower_mark_eV": -7.4, "upper_mark_eV": -0.9}, "Al 3p": {"electrons_per_atom": 2.2, "centre_eV": -3.26, "lower_mark_eV": -8.5, "upper_mark_eV": -0.8}}, "states_at_the_fermi_level_per_eV_per_atom": 0.23, "mean_states_per_eV_per_atom_in_ranges_from_the_fermi_level": {"−1.5 to 0 eV": 0.36, "−0.3 to 0 eV": 0.2, "0 to 0.3 eV": 0.27, "0 to 1.5 eV": 0.4}, "shares_at_the_fermi_level_percent": {"Al 3p": 38, "Ga 4p": 23, "Ba 5d": 18, "Ga 4s": 4, "the rest": 16}, "states_at_the_fermi_level_per_eV_per_atom_of_its_element": {"Ba 5d": 0.21, "Ga 4s": 0.031, "Ga 4p": 0.18, "Al 3p": 0.18}}, "structure": {"cell": {"a": 11.081, "b": 12.853, "c": 6.415}, "sites": [["Ba", "8j", 0.2422, 0.1248, 0], ["Ga", "4a", 0, 0, 0.25], ["Ga", "8j", 0.1353, 0.3798, 0], ["Al", "4b", 0.5, 0, 0.25], ["Al", "8g", 0, 0.2623, 0.25], ["Al", "8j", 0.1252, 0.8721, 0]], "relaxed_in": "r²SCAN", "starting_structure": "a calculated one from the Alexandria database"}, "ground_state": {"method": "r²SCAN", "program": "our DFT code", "energy_above_hull_meV_per_atom": 6, "magnetic_order": "none"}, "notes_on_the_results": {"notes": ["Within 1.5 eV of the Fermi level the density of states, per eV and atom and averaged over about 0.1 eV, is highest (0.59) at +1.45 eV. Within 1.5 eV of the Fermi level it is lowest (0.19) at −0.10 eV."]}, "run_times": {"this_property": ["Our DFT code, r²SCAN single point with density of states, 2 runs (20 atoms, 7×7×7 k-mesh, 12×12×12 k-mesh for the density of states): 87 to 90 s each on 16 vCPUs (AMD EPYC).", "Of these, the runs added for the analysis of the shells (methods run: r²SCAN) used 23 vCPU-minutes.", "Of these, the runs added for the analysis of the Fermi level (methods run: r²SCAN) used 24 vCPU-minutes.", "A calculation may also rest on runs that weren't added for it."]}}